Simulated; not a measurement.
{"formula": "RbTlCuBr6", "space_group": "P1", "property": "magnetic ground state among collinear orders", "method": {"name": "r²SCAN+rVV10", "program": "dft", "known_error": "On insulators without a U in our tests, it told rightly whether a magnet has a net moment or is an antiferromagnet in 124 of 135, missed measured ordered moments by 0.4 μB on average, and gave an order to 9 of 22 that really have none. Its competing phases and elements may have used any of our builds. Put on one zero, their energies agreed within 0.13 meV per atom in nine of ten, but about one magnetic run in fifty ended in another state."}, "notes": ["The moments are spins alone, and a site's is that within a sphere whose radius is about 0.4 of its atom's shortest bond.", "A label such as Br1 counts that element's sites, in the structure's order.", "The values with spin–orbit coupling rest on a further run, with no atom moved and the spins started along c. All the others leave it out.", "r²SCAN binds monovalent Cu in halides too weakly against divalent Cu and the metal, by 0.3 to 0.5 eV for each Cu atom in our tests against measurement. So it makes the real CuCl, CuBr and CuI unstable, and halides with less Cu too stable.", "Without a U, the gap in r²SCAN+rVV10 of a compound with moments on an open d shell can be several times too narrow."], "caution": "Some of these results are doubtful; see the notes after them.", "structure": {"cell": {"a": 6.719, "b": 6.748, "c": 7.083, "alpha": 94.91, "beta": 98.37, "gamma": 109.41}, "sites": [["Rb", "1a", 0, 0, 0], ["Tl", "1a", 0.6004, 0.3671, 0.4954], ["Cu", "1a", 0.2188, 0.6864, 0.5614], ["Br", "1a", 0.2722, 0.4694, 0.2897], ["Br", "1a", 0.3429, 0.0621, 0.6931], ["Br", "1a", 0.5179, 0.6443, 0.7731], ["Br", "1a", 0.5715, 0.0718, 0.2171], ["Br", "1a", 0.8999, 0.716, 0.37], ["Br", "1a", 0.9604, 0.4276, 0.7589]], "relaxed_in": "r²SCAN+rVV10", "starting_structure": "a calculated one from the Alexandria database"}, "values": {"magnetic_order": "antiferromagnetic", "kind_of_order_is_decided_in_this_method": true, "net_moment_μB_per_formula_unit": 0.0, "site_moments_μB": {"Cu": [0.49, -0.49], "Br1": [0.05, -0.05], "Br2": [0.07, -0.07], "Br3": [0.11, -0.11], "Br5": [0.1, -0.1]}, "with_spin_orbit": {"sizes_of_spin_moments_μB": {"Cu": 0.49}}, "without_it_on_the_same_k_points": {"sizes_of_spin_moments_μB": {"Cu": 0.49}}, "list_of_orders": [{"order": "the ground state's order (spins opposed in all of the Cu–Cu pairs at 6.72 Å, none at 6.75 Å and none at 7.08 Å)", "energy_meV_per_magnetic_atom": -2.1}, {"order": "spins opposed in all of the Cu–Cu pairs at 6.72 Å, none at 6.75 Å and all at 7.08 Å", "energy_meV_per_magnetic_atom": -1.9}, {"order": "spins opposed in all of the Cu–Cu pairs at 6.72 Å, all at 6.75 Å and none at 7.08 Å", "energy_meV_per_magnetic_atom": -1.2}, {"order": "spins opposed in all of the Cu–Cu pairs at 6.72 Å, all at 6.75 Å and all at 7.08 Å", "energy_meV_per_magnetic_atom": -1.0}, {"order": "parallel spins", "energy_meV_per_magnetic_atom": 0}]}, "ground_state": {"method": "r²SCAN+rVV10", "program": "dft", "energy_above_hull_meV_per_atom": 46}, "notes_on_the_results": {"notes": ["By their coarse meshes of k-points, the list's energies can be several meV off.", "Spins are opposed in all of the Cu–Cu pairs at 6.72 Å and in none at 6.75 Å. The spins form alternating (100) layers, 6.2 Å apart. With its spins parallel, the net moment is 1.00 μB per formula unit, which counts the spin outside the spheres too.", "This is the lowest state found from 13 collinear starts. The list's distances and energies, per Cu, are from rougher runs with fewer k-points, on the structure relaxed from parallel spins. With the full k-points, and relaxed only where that promised a gain, this state lies 2.1 meV per Cu below parallel spins. Relaxing this order promised next to no gain, so its structure is the one to which the parallel start relaxed. The list leaves out further states, from −0.1 up."]}}